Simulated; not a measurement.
{"formula": "ScB2", "space_group": "P6/mmm", "property": "relaxed structure and formation energy", "method": {"name": "r²SCAN", "program": "dft", "known_error": "On alloys and other crystals with few anions or none in our tests, it missed measured formation enthalpies by 0.05 eV per atom and volumes by 1.5% on average."}, "notes": ["A learned potential took the relaxation's first steps, and DFT finished it. No distortion of lower symmetry was looked for, except any that an order of spins or orbitals brings, so the crystal may be unstable against one.", "The hull is built from a list of measured and predicted phases of these elements, in the same method. Most of those were relaxed by a learned potential and then loosely by DFT, which in a few left the potential's cell as it was.", "In our tests the cohesive energies of 22 transition metals missed by 0.4 eV per atom on average, and a compound carries its elements' errors in proportion.", "The states at the Fermi level are averaged over about 0.1 eV."], "structure": {"cell": {"a": 3.142, "c": 3.526}, "sites": [["Sc", "1a", 0, 0, 0], ["B", "2d", "1/3", "2/3", 0.5]], "relaxed_in": "r²SCAN", "before_relaxation": {"source": "a measured one from the Crystallography Open Database", "space_group": "P6/mmm", "cell": {"a": 3.15, "c": 3.52}, "sites": [["Sc", "1a", 0, 0, 0], ["B", "2d", "1/3", "2/3", 0.5]]}}, "values": {"formation_energy_eV_per_atom": -0.903, "energy_above_hull_meV_per_atom": 0, "cohesive_energy_eV_per_atom": 6.37, "band_gap_eV": 0.0, "states_at_fermi_level_per_eV_per_atom": 0.28, "unenhanced_sommerfeld_coefficient_mJ_per_K2_per_mol_of_atoms": 0.67, "density_g_per_cm3": 3.67, "volume_Å3_per_atom": 10.05, "magnetic_order": "none", "dimensions_of_bonding": 3, "is_polar": false, "nearest_neighbours_Å": {"B–B": 1.81, "Sc–B": 2.53}, "neighbours": {"Sc": "12 B at 2.53 Å and 8 Sc (6 at 3.14 and 2 at 3.53 Å)", "B": "3 B at 1.81 Å and 6 Sc at 2.53 Å"}, "lowest_mixture_of_other_formulas": [{"formula": "ScB4", "space_group": "P4/mbm", "share_of_atoms": 0.833, "formation_energy_eV_per_atom": -0.527, "structure_is_by_analogy": true}, {"formula": "Sc", "share_of_atoms": 0.167}], "energy_above_that_mixture_meV_per_atom": -463}, "measured": ["Measured at an unlisted temperature: a = 3.150 Å and c = 3.520 Å (Inorganic Materials (USSR) 3, 1304, 1967; COD 1510831). The relaxed volume is 0.3% smaller.", "The measured bulk modulus is 196 GPa, by high-pressure x-ray diffraction (Waskowska et al., Acta Materialia, 2011).", "The measured melting point is about 2520 K (quoted by Kushwaha et al., arXiv:2609.36493, 2026).", "Measured: Sommerfeld coefficient 0.733 mJ/(K²·mol of atoms).", "Measured: band gap 0 eV (a metal, no gap).", "Measured: density 3.65 g/cm³.", "Measured: density 3.67 g/cm³ (AlB2 type, 298 K).", "Measured: density 3.642 g/cm³ (AlB2 type).", "Measured: formation enthalpy -0.915 eV/atom (298 K).", "Measured: formation enthalpy -307 kJ/mol (AlB2 type, solution calorimetry).", "Measured: formation enthalpy -63.3 kcal/mol (298 K).", "Measured: volume 10.08 Å³/atom (diffraction)."], "notes_on_the_results": {"notes": ["The formation energy is relative to hcp Sc (ferromagnetic in r²SCAN, unlike the real metal; the moments lower it by about 40 meV per atom) and α-rhombohedral B.", "Learned potentials relaxed some other structures of this formula and put them higher, and DFT didn't calculate them. The nearest is in space group Fd-3m, and is estimated to lie about 965 meV per atom higher.", "The relaxed crystal is itself among the listed phases, one from the Materials Project, and the Materials Project or the COD lists a sample in its space group.", "No lower state came from starting with parallel spins."]}, "run_times": {"relaxation_and_ground_state": ["r²SCAN single point, 4 runs (3 atoms): from 2 s (1,210 k-points, light settings) to 5 s (1,210 k-points, spin-polarised, light settings) on 4 vCPUs, summing to 13 s.", "r²SCAN relaxation, 2 runs (3 atoms, 5 steps): 9 s (1,584 k-points) and 18 s (8,379 k-points) on 4 vCPUs.", "r²SCAN single point with band energies (3 atoms, 1,617 k-points, bands at 500 k-points): 3 s on 4 vCPUs (AMD EPYC).", "Together these used 2.9 vCPU-minutes."]}}